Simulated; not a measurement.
{"formula": "LiBaInSb2", "space_group": "I-4m2", "property": "spin–orbit splittings at the band edges", "method": {"name": "r²SCAN with spin–orbit coupling", "program": "dft", "known_error": "In our tests on 11 semiconductors with no atom heavier than tellurium, r²SCAN's split-off energies were typically 5% under the measured ones (in Carrier and Wei, arXiv:cond-mat/0403409), while its gaps are usually too narrow, and its spin splittings have had only one test against measurement (Sakano et al., arXiv:1205.3005)."}, "notes": ["The bands, and so the gap, were made self-consistent with spin–orbit coupling, with no atom moved.", "Coordinates of k are in the reciprocal axes of the conventional cell.", "The remaining notes are on the crystal's structure and ground state.", "The ground state's two gaps alone don't show whether spin–orbit coupling has inverted the bands.", "With spin–orbit coupling a gap in r²SCAN+rVV10 is usually too narrow, unless the bands are inverted, so it needn't be nearer the real one than the gap without."], "caution": "Some of these results are doubtful; see the notes after them.", "values": {"r²SCAN_gap_without_the_coupling_eV": 0.34, "r²SCAN_gap_with_the_coupling_eV": 0.21, "valence_top_at": "near k = (0.01, 0.01, 0)", "conduction_bottom_at": "near k = (0.39, 0, 0.99)", "valence_spin_splitting_meV": 40, "valence_spin_splitting_coefficient_α_eV_Å": 0.77, "conduction_spin_splitting_meV": 23}, "structure": {"cell": {"a": 4.496, "c": 14.719}, "sites": [["Li", "2a", 0, 0, 0], ["Ba", "2c", 0, 0.5, 0.25], ["In", "2b", 0, 0, 0.5], ["Sb", "4f", 0, 0.5, 0.6224]], "relaxed_in": "r²SCAN+rVV10", "starting_structure": "a guess, made by putting other elements into another crystal's structure, and relaxing or resizing it with learned potentials"}, "ground_state": {"method": "r²SCAN+rVV10", "program": "dft", "energy_above_hull_meV_per_atom": 0, "magnetic_order": "none"}, "notes_on_the_results": {"notes": ["In so narrow a gap the coupling may have inverted the bands, which this calculation doesn't check.", "Without the coupling, the valence edge at Γ has three levels within 519 meV. With it, the second pair of levels there lies 410 meV lower than the first, and the third 967 meV lower. The closest fit to one threefold level has a split-off energy of 662 meV. That doesn't count as a value, since levels so far apart may be unrelated, and fit by chance.", "Without the coupling, the conduction edge isn't a threefold level that lies clear of the other bands, so it gets no split-off energy.", "Spins at the valence edge: the band's two branches lie 40 meV apart. The edge lies 0.027 Å⁻¹ from Γ, where time reversal makes them meet, and 13 meV higher than the band there. Near Γ they part by 2αk, with a linear coefficient α of 0.77 eV Å across [0 0 1] and next to nothing along it. The spins turn the opposite way to k as k goes round the point, in Dresselhaus's pattern. Their component along any one axis makes up at most 50% of their squared length, with each direction of k weighted by its splitting squared. Rashba's pattern makes up 0% of the spins' squared length, with the same weights.", "Spins at the conduction edge: the band's two branches lie 23 meV apart. The edge is a valley away from the k-points at which time reversal makes them meet, so it has no linear coefficient. Of such points the band comes nearest to the edge at the zone-boundary point k = (0, 0, 1), 102 meV higher, near which its branches part by 2αk, with α of 0.15 eV Å across [0 0 1] and next to nothing along it.", "The remaining notes are on the crystal's structure and ground state.", "An estimate puts this formula's other structure higher. It rests on a stored DFT result in the DFT code's r²SCAN, shifted by a fit to the scale of the DFT code's r²SCAN+rVV10. Only the shift depends on a structure that a learned potential relaxed.", "In r²SCAN+rVV10, a gap as narrow as this crystal's is often half the real one, or less."]}, "run_times": {"this_property": ["r²SCAN single point, 2 runs (5 atoms): 6 s (75 k-points) and 7 s (243 k-points) on 4 vCPUs (Intel Xeon).", "r²SCAN single point with band energies, 2 runs (5 atoms, 147 k-points): 7 s (bands at 16 k-points) and 15 s (bands at 88 k-points) on 4 vCPUs (Intel Xeon).", "r²SCAN+SOC single point with band energies (5 atoms, 100 k-points, with a search for the band edges over many further k-points): 14 s on 16 vCPUs (AMD EPYC).", "Together these used 6.1 vCPU-minutes."]}}